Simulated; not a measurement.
{"formula": "Ba3Ir(CN)3", "space_group": "P6_3/m", "property": "band gap under pressure", "method": {"name": "r²SCAN, from cells of slightly less and more volume with the shape and atoms relaxed, at 0 K", "program": "dft", "known_error": "In our tests of r²SCAN on nine mostly stiff crystals without moments, the gap's dE/d ln V was on average 1.0 eV from the measured one and its dE/dP 7 meV per GPa, though a soft crystal's error per GPa can be many times that."}, "notes": ["The slopes leave out spin–orbit coupling, which can change them."], "caution": "Some of these results are doubtful; see the notes after them.", "structure": {"cell": {"a": 9.267, "c": 5.793}, "sites": [["Ba", "6h", 0.3757, 0.0715, 0.25], ["Ir", "2c", "1/3", "2/3", 0.25], ["C", "6h", 0.1477, 0.6994, 0.25], ["N", "6h", 0.0303, 0.7262, 0.25]], "relaxed_in": "r²SCAN", "starting_structure": "a calculated one from the Materials Project"}, "values": {"gap_slope_with_pressure_meV_per_GPa": -2.2, "gap_slope_with_log_volume_eV": 0.12, "least_direct_gap_slope_with_log_volume_eV": -1.43, "hydrostatic_bulk_modulus_GPa": 55.1}, "ground_state": {"method": "r²SCAN", "program": "dft", "energy_above_hull_meV_per_atom": 0, "band_gap_eV": 0.69, "band_gap_with_spin_orbit_eV": 0.69, "magnetic_order": "none"}, "notes_on_the_results": {"notes": ["With 2% less and more volume (steps of 0.02 in ln V), and the shape and atoms relaxed, the pressure changes by +1.15 and −1.05 GPa, which is a bulk modulus of 55.1 GPa. Each 1% of volume changes a by 0.32% and c by 0.36%.", "The r²SCAN gap changes by −3 meV when squeezed and by +2 meV when stretched, so dE/d ln V is 0.12 eV and dE/dP is −2.2 meV per GPa.", "The least direct gap changes by +28 meV when squeezed and by −29 meV when stretched, so its dE/d ln V is −1.43 eV and its dE/dP is 26.0 meV per GPa.", "A slope of under 1 eV in the volume is within the method's error, so even its sign is unsure.", "The remaining notes are on the crystal's structure and ground state.", "At its size, the gap in r²SCAN is typically 20 to 40% too narrow, by our tests, and can be under half the real one."]}, "run_times": {"this_property": ["r²SCAN relaxation in a fixed cell, 5 runs (20 atoms, 112 k-points): from 10 s (1 step) to 19 s (5 steps) on 16 vCPUs (AMD EPYC), summing to 67 s.", "r²SCAN single point with band energies, 3 runs (20 atoms, 96 k-points, bands at 35 k-points): 11 to 14 s each on 16 vCPUs, summing to 36 s.", "Together these used 27 vCPU-minutes."]}}